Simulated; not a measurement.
{"formula": "RbBe2(BO3)F2", "space_group": "R-3c", "property": "elastic stiffness", "method": {"name": "r²SCAN, from the stresses under strains of about 1% with the atoms relaxed, at 0 K", "program": "dft", "known_error": "In our tests of r²SCAN on semiconductors and insulators without moments, the bulk modulus was typically 6% from the measured one (167 crystals), and the shear modulus 4%, mostly too high (57)."}, "notes": ["The constants are the independent ones, in Voigt's notation, with x along a and y in the plane of a and b.", "The first three moduli are a polycrystal's, as Hill's means of Reuss's and Voigt's bounds, and they give the sound speeds and the Debye temperature. The hydrostatic bulk modulus is a single crystal's, in the limit of zero pressure. The minimum conductivity is Cahill's estimate of what vibrations alone would carry in the same solid fully disordered, at high temperature, and isn't the crystal's.", "An elastically stable crystal can still have unstable vibrations.", "The remaining notes are on the crystal's structure and ground state.", "The gap in r²SCAN is typically 20 to 30% too narrow, by our tests."], "caution": "Some of these results are doubtful; see the notes after them.", "values": {"bulk_modulus_GPa": 55.9, "shear_modulus_GPa": 39.5, "young_modulus_GPa": 95.8, "poisson_ratio": 0.21, "elastically_stable": true, "elastic_constants_GPa": {"C11": 225, "C12": 62.4, "C13": 22.5, "C33": 35.1, "C44": 21.8, "C14": -9.3}, "density_g_per_cm3": 2.95, "hydrostatic_bulk_modulus_GPa": 33.9, "bulk_modulus_bounds_GPa": [33.9, 77.8], "shear_modulus_bounds_GPa": [28.7, 50.2], "universal_anisotropy_index": 5.0, "bulk_over_shear_modulus": 1.42, "young_moduli_along_x_y_z_GPa": [194, 194, 31.6], "linear_compressibilities_along_x_y_z_per_TPa": [1.39, 1.39, 26.7], "longitudinal_sound_speed_km_per_s": 6.06, "transverse_sound_speed_km_per_s": 3.65, "mean_sound_speed_km_per_s": 4.04, "debye_temperature_K": 518, "minimum_lattice_thermal_conductivity_W_per_m_K": 1.4}, "structure": {"cell": {"a": 4.442, "c": 39.535}, "sites": [["Rb", "6b", 0, 0, 0], ["Be", "12c", 0, 0, 0.0976], ["B", "6a", 0, 0, 0.25], ["O", "18e", 0.3087, 0, 0.25], ["F", "12c", 0, 0, 0.1362]], "relaxed_in": "r²SCAN", "starting_structure": "a calculated one from the Open Quantum Materials Database"}, "ground_state": {"method": "r²SCAN", "program": "dft", "energy_above_hull_meV_per_atom": 0, "magnetic_order": "none"}, "notes_on_the_results": {"notes": ["The crystal is so anisotropic that its polycrystal's moduli are only a rough guide."]}, "run_times": {"this_property": ["r²SCAN relaxation in a fixed cell for the elastic constants, 5 runs (18 atoms, 100 k-points): from 7 s (2 steps) to 13 s (5 steps) on 16 vCPUs (AMD EPYC), summing to 55 s."]}}